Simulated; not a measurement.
{"material": "amorphous Sb₂₇Ga₁₇Ge₆Te₅₀", "nominal_atomic_percent": {"Ga": 17.0, "Ge": 6.0, "Sb": 27.0, "Te": 50.0}, "how_its_cells_were_made": "A learned potential (a NEP) cooled 6 melts of about 100 atoms (starting temperature 1200 K) at 0.7 K/ps, under 0.3 GPa, and another, PET-MAD, annealed them. VASP, in r²SCAN+rVV10 without spin, then relaxed each glass's atoms and volume at 0 K. The melts were cooled under a load, which was chosen to bring six trial glasses near their measured densities. So fast a quench leaves more disorder than a real glass has, and the composition may really crystallise or unmix.", "cell": "Number 4 of 6. One cell's values scatter about the glass's.", "atoms_in_the_cell": {"Ga": 17, "Ge": 6, "Sb": 27, "Te": 50}, "structure": {"method": "A learned potential's quench, last relaxed in r²SCAN+rVV10 by our DFT code.", "cubic_cell_side_angstrom": 14.874, "positions_angstrom": {"Ga": [[8.94, 13.37, 6.57], [13.92, 9.51, 12.82], [5.7, 3.46, 10.9], [3.04, 12.62, 7.11], [7.89, 9.86, 5.49], [1.43, 0.34, 9.69], [10.96, 7.79, 5.57], [2.66, 4.12, 12.78], [10.69, 14.24, 0.4], [0.44, 10.42, 2.13], [6.17, 9.64, 8.97], [3.74, 9.54, 6.79], [3.89, 14.79, 4.36], [6.81, 9.51, 12.52], [7.23, 5.28, 4.27], [11.75, 6.33, 0.19], [14.27, 12.79, 0.04]], "Ge": [[13.05, 7.0, 6.59], [9.71, 3.2, 8.47], [8.81, 5.37, 12.45], [7.58, 12.9, 14.14], [14.53, 13.29, 12.53], [8.39, 10.64, 9.32]], "Sb": [[10.75, 3.4, 12.27], [9.9, 9.78, 7.25], [10.6, 4.24, 3.12], [14.73, 6.26, 11.17], [8.46, 6.77, 10.09], [0.4, 9.96, 9.15], [10.88, 14.19, 10.6], [7.02, 0.72, 14.33], [5.56, 10.94, 2.25], [11.19, 9.5, 3.54], [4.8, 2.21, 3.31], [4.41, 4.48, 1.33], [1.5, 1.7, 6.07], [1.2, 4.42, 5.05], [1.65, 4.4, 2.09], [7.2, 0.75, 2.37], [8.17, 10.88, 1.04], [12.65, 4.34, 7.1], [3.84, 5.24, 6.05], [1.02, 2.03, 0.6], [13.95, 0.2, 6.05], [10.66, 1.38, 3.73], [3.94, 10.34, 14.78], [3.53, 1.71, 8.62], [0.27, 7.75, 5.07], [0.85, 6.57, 0.22], [14.25, 2.05, 10.18]], "Te": [[0.39, 4.16, 8.05], [1.87, 7.81, 7.46], [6.97, 12.24, 5.29], [4.88, 6.54, 3.74], [12.35, 1.12, 8.31], [12.98, 0.57, 12.35], [3.45, 6.36, 13.99], [9.61, 1.78, 14.68], [13.05, 14.63, 1.38], [1.34, 14.78, 3.82], [3.87, 10.98, 9.11], [2.05, 13.98, 11.93], [13.29, 11.42, 11.04], [12.57, 7.22, 2.54], [12.25, 3.84, 0.77], [6.06, 8.26, 6.72], [3.05, 11.17, 4.96], [0.1, 4.02, 13.28], [7.97, 4.19, 2.04], [8.17, 13.23, 9.2], [13.24, 10.36, 0.35], [5.72, 7.76, 10.79], [9.13, 1.59, 10.77], [5.34, 0.9, 10.67], [6.21, 8.46, 14.84], [9.3, 6.98, 14.47], [9.21, 5.78, 5.98], [2.28, 8.59, 1.87], [3.31, 4.49, 10.32], [5.93, 3.23, 5.67], [3.61, 2.14, 14.32], [8.39, 8.58, 3.22], [1.73, 12.51, 1.18], [1.35, 8.63, 11.76], [6.57, 4.29, 13.22], [9.02, 1.12, 6.03], [10.12, 12.78, 13.13], [0.65, 13.28, 8.02], [13.02, 8.33, 8.89], [14.16, 10.4, 4.53], [11.34, 5.09, 9.77], [5.75, 11.92, 12.45], [4.99, 13.72, 2.14], [11.22, 12.1, 6.54], [4.79, 14.54, 6.88], [9.41, 13.11, 2.41], [9.3, 9.56, 11.56], [12.47, 7.29, 12.57], [7.19, 4.41, 8.9], [13.17, 2.56, 4.43]]}}, "density": {"method": "The volume that VASP's r²SCAN+rVV10 gave after the learned potential's quench.", "known_error": "It was about 4% under the measured density in 32 chalcogenide glasses and films.", "g_per_cm3": 5.7}, "thermal_conductivity": {"method": "Calculated by the harmonic theory of Allen and Feldman, in r²SCAN+rVV10 without spin, by our plane-wave PAW DFT code. That relaxed the cell's atoms again at its volume, to 0.003 eV/Å, and found its force constants by perturbation theory, at 420 eV and Γ. They were interpolated to 4×4×4 wavevectors, with the long-ranged forces of the Born charges. A mode's diffusivity sums its couplings to the others by the heat flux, and we gave that sum's delta function a Gaussian's standard deviation of 0.31 meV, which is four spacings of the lower half of the modes. The modes have Bose–Einstein statistics, and the structure is frozen at every temperature. Anharmonicity, the long free paths of sound waves, any electrons' heat and a film's interfaces are left out.", "known_error": "It usually reads low, and it failed its check on changes. For about 35 chalcogenide glasses and films at room temperature, it gave a median of about 0.75 of the measured value, and 0.6 to 1.15 for eight in ten. Most bulk selenides read about 0.7, as did Ge₂Sb₂Te₅, the best-measured film, while one laboratory's films and two Te-rich glasses mostly read high. It followed the changes among bulk Ge–Ga–Se glasses, but among like tellurides it did worse than assuming none. Other temperatures are unchecked, and many such glasses soften or crystallise below 600 K.", "at_300_k_w_per_m_k": 0.146, "along_x_y_and_z_at_300_k_w_per_m_k": [0.151, 0.142, 0.146], "by_temperature_w_per_m_k": {"100 K": 0.137, "150 K": 0.142, "200 K": 0.145, "250 K": 0.146, "300 K": 0.146, "400 K": 0.147, "500 K": 0.147, "600 K": 0.147}}, "dielectric_response": {"method": "Perturbation theory in r²SCAN+rVV10 by our DFT code, on one shifted k-point, with the ions' part from the harmonic modes at Γ. One soft mode can dominate that part in a cell.", "known_error": "These weren't checked against measurements, and defect levels in a quenched cell's gap can inflate them. In 99 chalcogenide cells the electronic constant was a median 6% above that of a method in VASP, and the static one 9%. In this cell, the program warned that the k-points may be too few for this response.", "electronic_dielectric_constant": 17.0, "static_dielectric_constant": 39.0, "mean_born_charges_e": {"Ga": 2.41, "Ge": 1.66, "Sb": 2.04, "Te": -2.12}}, "run_times": ["r²SCAN+rVV10 relaxation, perturbation theory with a field and Allen–Feldman sums in our DFT code (100 atoms): 4,228 s on 16 vCPUs (AMD EPYC)."]}